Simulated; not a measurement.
{"formula": "MgCoRuSn", "space_group": "F-43m", "property": "orbital make-up of the electronic states", "method": {"name": "r²SCAN, with Löwdin's projections of the states", "program": "our DFT code", "known_error": "In our tests on 61 crystals, our DFT code and VASP agreed within 0.05 eV on a centre and 1 point on a share nine times in ten, but another choice of orbitals often changes a share by 10 to 60% of itself, and typically moves a centre by 0.1 eV, or by 0.3 for an early metal's d and 0.7 for a metal's p."}, "notes": ["Our DFT code projects the states on free atoms' orbitals, made orthogonal by Löwdin's method, and our own script averages over energy, so counts and shares are approximate.", "A shell's centre is the mean energy of the middle 80% of its filled states, over all its element's atoms, and its marks are the means around their 10% and 90% points. Its count includes its share of the bonds, so a formally empty shell has one too.", "Energies are from the Fermi level, and states are counted down to −12 eV, or −17 for Sn 5s and Sn 5p. A shell may have gaps between its marks, so its centre is a mean and needn't be a level. Weight in a distant band can pull a mark far out, and the centre too.", "Densities of states are of both spins, and are converged to about 5%, except beside narrow peaks and in dips. Those at the Fermi level are averaged over about 0.1 eV, so beside a steep edge they take in its tail.", "The rest of the states lies in shells that aren't named, such as most elements' outer s, or in no orbital, as between the atoms. Most metals' empty p shells aren't projected on, so their neighbours' counts and shares take in part of that weight.", "These states are calculated without spin–orbit coupling, which would split Sn 5p.", "The remaining notes are on the crystal's structure and ground state.", "r²SCAN puts the magnetic metals Cr, Fe and Co too low in energy beside many of their compounds, so one that has been made can seem unstable, most of all where that element is among its competing phases.", "r²SCAN can give a metal moments that are too large, or that the real one lacks, and can choose the wrong order."], "values": {"filled_shells": {"Co 3d": {"electrons_per_atom": 8.0, "centre_eV": -1.68, "lower_mark_eV": -3.3, "upper_mark_eV": -0.6}, "Ru 4d": {"electrons_per_atom": 7.9, "centre_eV": -1.9, "lower_mark_eV": -4.2, "upper_mark_eV": -0.7}, "Sn 5s": {"electrons_per_atom": 1.4, "centre_eV": -8.44, "lower_mark_eV": -9.7, "upper_mark_eV": -4.9}, "Sn 5p": {"electrons_per_atom": 3.1, "centre_eV": -3.88, "lower_mark_eV": -5.7, "upper_mark_eV": -1.5}}, "states_at_the_fermi_level_per_eV_per_atom": 0.29, "mean_states_per_eV_per_atom_in_ranges_from_the_fermi_level": {"−1.5 to 0 eV": 1.47, "−0.3 to 0 eV": 0.35, "0 to 0.3 eV": 0.26, "0 to 1.5 eV": 0.42}, "shares_at_the_fermi_level_percent": {"Ru 4d": 38, "Co 3d": 28, "Sn 5p": 17, "Sn 5s": 2, "the rest": 15}, "states_at_the_fermi_level_per_eV_per_atom_of_its_element": {"Co 3d": 0.32, "Ru 4d": 0.44, "Sn 5s": 0.024, "Sn 5p": 0.2}}, "structure": {"cell": {"a": 6.22}, "sites": [["Mg", "4a", 0, 0, 0], ["Co", "4c", 0.25, 0.25, 0.25], ["Ru", "4d", 0.75, 0.75, 0.75], ["Sn", "4b", 0.5, 0.5, 0.5]], "relaxed_in": "r²SCAN", "starting_structure": "a calculated one from the Open Quantum Materials Database"}, "ground_state": {"method": "r²SCAN", "program": "our DFT code", "energy_above_hull_meV_per_atom": 94, "magnetic_order": "antiferromagnetic"}, "notes_on_the_results": {"notes": ["Within 1.5 eV of the Fermi level the density of states, per eV and atom and averaged over about 0.1 eV, is highest (2.31) at −1.15 eV. It stays above half of that from −1.68 to −0.48 eV, which reaches beyond those 1.5 eV. Within 1.5 eV of the Fermi level it is lowest (0.21) at the upper end of that range."]}, "run_times": {"this_property": ["Our DFT code, r²SCAN single point with density of states (8 atoms, 10×10×10 k-mesh, 18×18×18 k-mesh for the density of states, spin-polarised): 61 s on 16 vCPUs (AMD EPYC)."]}}